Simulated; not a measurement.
{"formula": "BaPb2Sb2", "space_group": "R-3m", "property": "electric field gradients and quadrupole couplings", "method": {"name": "r²SCAN+rVV10", "program": "dft", "known_error": "In our tests on 74 crystals, 83 quadrupole couplings of various elements lay typically 10% from the measured ones, and within 25% four times in five, though small ones can be far off."}, "notes": ["The gradients are for atoms at rest. Vzz is the tensor's principal value of largest size. A coupling is the size of eQVzz/h, for the isotope's tabulated quadrupole moment Q (Stone, IAEA, INDC(NDS)-0833, 2021).", "Spin–orbit coupling is left out, which can move the gradients at and beside Pb and Sb. In our tests it moved some heavy elements' by next to nothing, and Bi's in Bi₂Se₃ by over half.", "We haven't compared a gradient at Pb with measurement, so the known error doesn't cover it."], "caution": "Some of these results are doubtful; see the notes after them.", "values": {"sites": {"Ba": {"Vzz_1e21_V_per_m2": 0.1, "asymmetry": 0.0, "isotope": "137Ba", "quadrupole_coupling_size_MHz": 0.599, "highest_NQR_line_MHz": 0.299}, "Pb": {"Vzz_1e21_V_per_m2": -2.63, "asymmetry": 0.0}, "Sb": {"Vzz_1e21_V_per_m2": -10.1, "asymmetry": 0.0, "Vzz_axis": "along c", "isotope": "121Sb", "quadrupole_coupling_size_MHz": 132, "highest_NQR_line_MHz": 39.6}}}, "structure": {"cell": {"a": 4.645, "c": 29.149}, "sites": [["Ba", "3a", 0, 0, 0], ["Pb", "6c", 0, 0, 0.2077], ["Sb", "6c", 0, 0, 0.409]], "relaxed_in": "r²SCAN+rVV10", "starting_structure": "a calculated one from the Alexandria database"}, "ground_state": {"method": "r²SCAN+rVV10", "program": "dft", "energy_above_hull_meV_per_atom": 0, "magnetic_order": "none"}, "notes_on_the_results": {"notes": ["By Löwdin's projections, Sb's p orbital along the axis of Vzz holds 1.28 electrons, and the two across it 1.17 each on average. These counts move charge from anions to cations, so they compare only between sites with like neighbours, and to about 0.03 electron. In our tests an imbalance of under 0.2 electron followed the gradient poorly.", "At Ba and Pb, a coarser mesh of k-points may change the gradient by up to a quarter, or by 0.04 × 10²¹ V/m² where it is small.", "The remaining notes are on the crystal's structure and ground state.", "The ground state's bands, in r²SCAN+rVV10, touch or overlap only slightly, and that functional can close a real gap."]}, "run_times": {"this_property": ["r²SCAN+rVV10 single point with electric field gradients, 2 runs (5 atoms): 8 s (1,323 k-points) and 11 s (2,700 k-points) on 16 vCPUs (Intel Xeon).", "r²SCAN+rVV10 single point (5 atoms, 578 k-points): 27 s on 4 vCPUs (Intel Xeon).", "Together these used 6.9 vCPU-minutes."]}}